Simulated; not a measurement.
{"formula": "Ca2IrZn", "space_group": "R3m", "property": "plasma frequency and Fermi velocity", "method": {"name": "r²SCAN+rVV10", "program": "The DFT code and BoltzTraP2 26.3.1", "known_error": "In our tests on 28 metals, its plasma frequencies missed the measured ones by 13% in the median and were mostly too high, most of all in the magnets Fe and FeSn, at 1.7 and 2.6 times the measured."}, "notes": ["BoltzTraP2 interpolated the bands from 213 irreducible k-points. The sums over the Fermi surface are at 300 K, without spin–orbit coupling. The plasma frequency is Drude's, unscreened. All electrons are taken to have one mean free path λ, which isn't calculated. Correlations that make electrons heavier are left out."], "structure": {"cell": {"a": 4.256, "c": 21.052}, "sites": [["Ca", "3a", 0, 0, 0], ["Ca", "3a", 0, 0, 0.1709], ["Ir", "3a", 0, 0, 0.4184], ["Zn", "3a", 0, 0, 0.7523]], "relaxed_in": "r²SCAN+rVV10", "starting_structure": "a calculated one from the Alexandria database"}, "values": {"plasma_frequency_eV": 4.09, "rms_fermi_velocity_1e5_m_per_s": 5.14, "resistivity_times_mean_free_path_1e-16_ohm_m2": 16.4, "lowest_plasma_frequency_eV": 3.9, "highest_plasma_frequency_eV": 4.43, "resistivity_times_mean_free_path_along_best_axis_1e-16_ohm_m2": 13.8, "resistivity_times_mean_free_path_along_worst_axis_1e-16_ohm_m2": 18.1}, "ground_state": {"method": "r²SCAN+rVV10", "program": "dft", "energy_above_hull_meV_per_atom": 72, "magnetic_order": "none"}, "notes_on_the_results": {"notes": ["The plasma frequency is 3.90 eV in the ab plane and 4.43 along c, with a root mean square of 4.09. On their own k-mesh, these sums have 0.67 states per eV and atom at the Fermi level.", "The resistivity times λ is 18.1 × 10⁻¹⁶ Ω m² in the ab plane and 13.8 along c, with a harmonic mean of 16.4."]}, "run_times": {"this_property": ["r²SCAN+rVV10 single point with band energies, 2 runs (4 atoms, 500 k-points): 24 s (bands at 213 k-points) and 26 s (bands at 98 k-points) on 4 vCPUs (Intel Xeon).", "r²SCAN+rVV10 single point with band energies (4 atoms, 500 k-points, bands at 320 k-points): 7 s on 16 vCPUs (AMD EPYC).", "BoltzTraP2, band interpolation and Boltzmann transport, 2 runs (4 atoms, 2 bands): 5 s (98 irreducible k-points) and 5 s (213 irreducible k-points) on 4 vCPUs (Intel Xeon).", "Together these used 5.9 vCPU-minutes."]}}